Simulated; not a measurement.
{"formula": "Y3MoO7", "space_group": "C222_1", "property": "dielectric response", "method": {"name": "r²SCAN+U (U = 2.7 eV on Mo) finite displacements for the vibrations and the Born charges, by forces and Berry phases, and HSE06 perturbation theory for the electronic permittivity, at 0 K, in its magnetic order", "program": "dft", "known_error": "In our tests of this method on magnetic insulators in which HSE06 gave a value, most of them with a U, the electronic permittivity was typically 5% from the measured one (12 crystals, whose mean errors reached 10%), and the static one typically 7% (15, many measured at room temperature, whose mean errors reached 21%), but no tested crystal had a moment on a 4d or 5d metal."}, "notes": ["Perturbation theory here doesn't take r²SCAN with spin, so the electronic permittivity is HSE06's, on the same structure.", "The indices and the reflectance, at normal incidence, hold well below the gap and above the vibrations, and the polarisability is by Clausius and Mossotti's relation. A single permittivity is a mean over directions, and the single index and the reflectance follow from the mean electronic permittivity. The principal indices are listed lowest first, and the birefringence is their spread.", "Tensors have x along a and y in the plane of a and b, and a Born tensor is that of the atom at its site's listed position, with a row for each direction of the field. An element's sites are numbered in the structure's order.", "The listed frequencies are harmonic, at Γ and transverse, with each degenerate set given once, and a negative one is imaginary. Stability away from Γ wasn't calculated.", "The remaining notes are on the crystal's structure and ground state.", "The gap in r²SCAN+U may be too narrow, but a U on Mo or W can also open a gap in a crystal that is really a metal.", "r²SCAN+U can choose the wrong magnetic order, or give one to a crystal that really has none.", "A U can give moments to a compound with one d electron that really has none, as it does the metal SrVO₃, and VO₂, whose ions really pair."], "caution": "Some of these results are doubtful; see the notes after them.", "structure": {"cell": {"a": 7.446, "b": 10.436, "c": 7.406}, "sites": [["Y", "4a", 0.0251, 0, 0], ["Y", "8c", 0.2321, 0.2675, 0.7545], ["Mo", "4a", 0.5017, 0, 0], ["O", "4b", 0, 0.1306, 0.25], ["O", "4b", 0, 0.5727, 0.25], ["O", "4b", 0, 0.8631, 0.25], ["O", "8c", 0.1872, 0.375, 0.0354], ["O", "8c", 0.2026, 0.3782, 0.4736]], "relaxed_in": "r²SCAN+U (U = 2.7 eV on Mo)", "starting_structure": "a calculated one from the Alexandria database"}, "values": {"static_permittivity": null, "electronic_permittivity": 4.42, "ionic_permittivity": null, "refractive_index": 2.1, "principal_refractive_indices": [2.073, 2.112, 2.121], "birefringence": 0.048, "reflectance_below_the_gap": 0.126, "electronic_polarisability_Å3_per_formula_unit": 18.3, "static_permittivity_tensor": null, "electronic_permittivity_tensor": [[4.5, 0, 0], [0, 4.46, 0], [0, 0, 4.3]], "born_charges_e": [{"site": "Y1", "mean": 3.86, "tensor": [[4.11, 0, 0], [0, 3.3, 0.02], [0, 0.02, 4.16]]}, {"site": "Y2", "mean": 4.04, "tensor": [[3.89, -0.35, -0.15], [0.07, 4.58, 0.13], [-0.04, -0.05, 3.66]]}, {"site": "Mo", "mean": 6.8, "tensor": [[7.26, 0, 0], [0, 6.81, 0.46], [0, 1.45, 6.34]]}, {"site": "O1", "mean": -2.61, "tensor": [[-2.92, 0, 0.12], [0, -2.44, 0], [0.13, 0, -2.46]]}, {"site": "O2", "mean": -2.68, "tensor": [[-1.61, 0, 0.03], [0, -1.79, 0], [0.03, 0, -4.62]]}, {"site": "O3", "mean": -2.7, "tensor": [[-2.92, 0, 0.14], [0, -2.79, 0], [0.12, 0, -2.37]]}, {"site": "O4", "mean": -2.7, "tensor": [[-2.78, 1.42, -0.25], [1.49, -3.24, 0.24], [-0.38, 0.35, -2.09]]}, {"site": "O5", "mean": -2.68, "tensor": [[-3.06, 1.07, 0.16], [0.95, -2.88, -0.15], [0.36, -0.33, -2.09]]}], "infrared_active_frequencies_cm-1": [-69, 46, 95, 104, 115, 137, 140, 151, 152, 165, 175, 192, 201, 227, 227, 230, 237, 257, 258, 269, 272, 284, 299, 301, 314, 314, 331, 339, 356, 362, 376, 389, 390, 404, 432, 450, 457, 458, 482, 487, 489, 493, 505, 587, 607, 633, 637, 645, 814], "permittivity_that_each_adds": null, "other_optical_frequencies_cm-1": [86, 113, 174, 177, 241, 311, 319, 344, 355, 418, 443, 541, 549, 756], "highest_polar_longitudinal_frequency_cm-1": 815}, "ground_state": {"method": "r²SCAN+U", "program": "dft", "energy_above_hull_meV_per_atom": 1, "magnetic_order": "ferromagnetic", "kind_of_order_is_decided_in_this_method": false}, "notes_on_the_results": {"notes": ["The static permittivity is too unsure to count as a result. A vibration at Γ is imaginary, at 69i cm⁻¹, so in r²SCAN+U the crystal would distort, unless zero-point motion or heat holds it. The ions' response holds only at a minimum. Moving the atoms along the vibration at 69i cm⁻¹ would lower the space group to C2. From the electrons and the real vibrations alone, the static permittivity would be 33.7 along a, 35.0 along b and 20.2 along c, with a mean of 29.6.", "The lowest optical vibration's kinetic energy is 51% O and 49% Y, and the highest one's 99% O.", "By site, the lowest vibration's kinetic energy is 49% Y2, 33% O4 and 17% O5.", "Where the gap without exact exchange is narrow or closed, as it is here, HSE06's electronic permittivity can be far off.", "For comparison, the crystal was relaxed again and calculated wholly in PBEsol, with a U of 4.38 eV on Mo. Its volume there is 1.6% smaller. That gives a mean electronic permittivity of 5.15 and no firm static one, with the lowest vibration at 65i cm⁻¹. That relaxation, and any run in PBEsol with phonons or Berry phases, count in this record's times, but not in its values.", "The remaining notes are on the crystal's structure and ground state.", "The magnetic order is undecided, since the lowest states are too close to rank with confidence.", "The gap depends on the order: in r²SCAN+U and on the same k-points, another state, with opposed spins and no net moment, has a gap that is 0.17 eV wider."]}, "run_times": {"this_property": ["r²SCAN+U finite-difference Γ-point phonons with their ground state (22 atoms, 72 k-points, spin-polarised): 19 min on 16 vCPUs (AMD EPYC).", "r²SCAN+U single point with Berry-phase polarisation, 37 runs (22 atoms, 180 k-points, spin-polarised): 87 s to 4.3 min each on 16 vCPUs, summing to 1.9 h.", "HSE06 single point (22 atoms, 32 k-points, spin-polarised): 3.7 min on 16 vCPUs (AMD EPYC).", "HSE06 DFPT permittivity and Born charges with their ground state (22 atoms, 32 k-points, spin-polarised): 41 min on 32 vCPUs (AMD EPYC).", "PBEsol+U single point, 5 runs (22 atoms, spin-polarised): from 14 s (16 k-points, light settings) to 72 s (128 k-points) on 4 vCPUs (Intel Xeon), summing to 2.7 min.", "PBEsol+U search for the lowest filling of the orbitals, 2 runs (22 atoms, 8 k-points, spin-polarised, light settings): 15 s to 2.0 min each on 4 vCPUs (Intel Xeon).", "PBEsol+U relaxation (22 atoms, 36 k-points, spin-polarised, 6 steps): 18 s on 16 vCPUs (AMD EPYC).", "PBEsol+U single point with band energies, 2 runs (22 atoms, 128 k-points, spin-polarised): 19 s (bands at 11 k-points) and 26 s (bands at 53 k-points) on 16 vCPUs (AMD EPYC).", "PBEsol+U DFPT Γ-point phonons, permittivity and Born charges with their ground state (22 atoms, 72 k-points, 288-point k-mesh for the field's response in a reduced basis, spin-polarised): 33 min on 16 vCPUs (AMD EPYC).", "Together these used 68 vCPU-hours."]}}